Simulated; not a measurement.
{"formula": "Rb2NaScI6", "space_group": "Fm-3m", "property": "electric field gradients and quadrupole couplings", "method": {"name": "r²SCAN+rVV10", "program": "dft", "known_error": "In our tests on 74 crystals, 83 quadrupole couplings of various elements lay typically 10% from the measured ones, and within 25% four times in five, though small ones can be far off."}, "notes": ["The gradients are for atoms at rest. Vzz is the tensor's principal value of largest size. A coupling is the size of eQVzz/h, for the isotope's tabulated quadrupole moment Q (Stone, IAEA, INDC(NDS)-0833, 2021).", "Spin–orbit coupling is left out, which can move the gradients at and beside I. In our tests it moved some heavy elements' by next to nothing, and Bi's in Bi₂Se₃ by over half.", "The remaining notes are on the crystal's structure and ground state.", "The gap of a halide in r²SCAN+rVV10 is typically 25 to 35% too narrow, by our tests.", "With spin–orbit coupling a gap in r²SCAN+rVV10 is usually too narrow, so it needn't be nearer the real one than the gap without."], "values": {"sites": {"Rb": {"Vzz_1e21_V_per_m2": 0.0}, "Na": {"Vzz_1e21_V_per_m2": 0.0}, "Sc": {"Vzz_1e21_V_per_m2": 0.0}, "I": {"Vzz_1e21_V_per_m2": 19.0, "asymmetry": 0.0, "Vzz_axis": "along ⟨100⟩ (along its bonds to Na and Sc)", "isotope": "127I", "quadrupole_coupling_size_MHz": 316, "highest_NQR_line_MHz": 94.9}}}, "structure": {"cell": {"a": 11.816}, "sites": [["Rb", "8c", 0.25, 0.25, 0.25], ["Na", "4a", 0, 0, 0], ["Sc", "4b", 0.5, 0.5, 0.5], ["I", "24e", 0.2578, 0, 0]], "relaxed_in": "r²SCAN+rVV10", "starting_structure": "a calculated one from the Materials Project"}, "ground_state": {"method": "r²SCAN+rVV10", "program": "dft", "energy_above_hull_meV_per_atom": 37, "magnetic_order": "none"}, "notes_on_the_results": {"notes": ["Among the atoms of I, Vzz lies along 3 different directions.", "By Löwdin's projections, I's p orbital along the axis of Vzz holds 1.75 electrons, and the two across it 1.90 each on average. These counts move charge from anions to cations, so they compare only between sites with like neighbours, and to about 0.03 electron. In our tests an imbalance of under 0.2 electron followed the gradient poorly."]}, "run_times": {"this_property": ["r²SCAN+rVV10 single point with electric field gradients (10 atoms, 5×5×5 k-mesh): 22 s on 4 vCPUs (Intel Xeon).", "r²SCAN+rVV10 single point (10 atoms, 5×5×5 k-mesh): 20 s on 4 vCPUs (Intel Xeon).", "Together these used 2.8 vCPU-minutes."]}}